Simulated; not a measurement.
{"formula": "LuTaO4", "space_group": "I4_1/a", "property": "electronic permittivity and Born charges", "method": {"name": "HSE06 perturbation theory, with the ions held, on the structure from r²SCAN", "program": "dft", "known_error": "In our tests of HSE06 on 19 crystals without moments, the electronic permittivity was typically 2% from the measured one, and at worst 35% too low."}, "notes": ["The indices and the reflectance, at normal incidence, hold well below the gap and above the vibrations, and the polarisability is by Clausius and Mossotti's relation. A single permittivity is a mean over directions, and the single index and the reflectance follow from the mean electronic permittivity. The principal indices are listed lowest first, and the birefringence is their spread.", "Tensors have x along a and y in the plane of a and b, and a Born tensor is that of the atom at its site's listed position, with a row for each direction of the field.", "The structure's stability wasn't tested in HSE06.", "The values leave out spin–orbit coupling.", "The remaining notes are on the crystal's structure and ground state.", "In a wide-gap oxide of Ti, V, Nb, Ta, Mo or W, the gap in r²SCAN is typically 0 to 15% below the measured edge of absorption, by our tests."], "values": {"electronic_permittivity": 4.14, "refractive_index": 2.04, "principal_refractive_indices": [2.003, 2.051, 2.051], "birefringence": 0.048, "reflectance_below_the_gap": 0.116, "electronic_polarisability_Å3_per_formula_unit": 8.69, "electronic_permittivity_tensor": [[4.21, 0, 0], [0, 4.21, 0], [0, 0, 4.01]], "born_charges_e": [{"site": "Lu", "mean": 4.11, "tensor": [[4.24, 0.19, 0], [-0.19, 4.24, 0], [0, 0, 3.85]]}, {"site": "Ta", "mean": 5.42, "tensor": [[5.51, -0.24, 0], [0.24, 5.51, 0], [0, 0, 5.25]]}, {"site": "O", "mean": -2.38, "tensor": [[-2.29, -0.75, 0.49], [-0.77, -2.59, 0.61], [0.37, 0.67, -2.27]]}]}, "measured": ["Measured on LuTaO4 (M'-type fergusonite, P2/a, P2/c): electronic permittivity 4.18 (ceramic, 300 K, infrared reflectivity fit)."], "structure": {"origin_choice": 2, "cell": {"a": 5.134, "c": 10.794}, "sites": [["Lu", "4a", 0, 0.25, 0.125], ["Ta", "4b", 0, 0.25, 0.625], ["O", "16f", 0.1848, 0.0007, 0.2834]], "relaxed_in": "r²SCAN", "starting_structure": "a guess, made by putting other elements into another crystal's structure, and relaxing or resizing it with learned potentials"}, "ground_state": {"method": "r²SCAN", "program": "dft", "energy_above_hull_meV_per_atom": 14, "magnetic_order": "none"}, "notes_on_the_results": {"notes": ["The remaining notes are on the crystal's structure and ground state.", "The crystal lies 14 meV per atom above another structure of this formula, one from the Materials Project in space group P2/c."]}, "run_times": {"this_property": ["HSE06 single point (12 atoms, 16 k-points): 6 s on 16 vCPUs (AMD EPYC).", "HSE06 DFPT permittivity and Born charges with their ground state (12 atoms, 16 k-points, further k-points of its own for the field's response): 27 s on 16 vCPUs (AMD EPYC).", "Together these used 8.8 vCPU-minutes."]}}